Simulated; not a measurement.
{"property": "capture of carriers at a defect's level", "host": "cubic BN", "formula": "BN", "space_group": "F-43m", "defect": "an interstitial N", "symbol": "N_i", "level": "(+1/0)", "series": ["Capture at the levels of N_i in cubic BN", "Capture at the (+1/0) level of N_i in cubic BN, alone and with a neighbouring defect", "Capture at the (+1/0) level of interstitials in cubic BN", "Capture at the (+1/0) level of interstitial N, in several hosts"], "method": "Every value is calculated by DFT, and not measured, in our plane-wave PAW DFT code. Each is under its method's name: the screened hybrid HSE06; DD-r²SCAN, which is r²SCAN with a share of 1/ε∞ = 0.224 of unscreened exact exchange; the middle-range hybrid HISS; or plain r²SCAN, whose gap is too narrow. The cell has 216 sites, on r²SCAN's lattice, with one mean-value k-point and smooth cutoffs centred on 480 eV (HSE06 and HISS) and 510 eV (DD-r²SCAN and r²SCAN). Each charge's start came from a search of many sites, shapes and spins in r²SCAN and HSE06. HSE06 relaxed those starts. To find two states that a downhill path joins, one charge's structure is then given the other charge and relaxed. Each method relaxed both states at those spins, and followed each along the line through the minima, with closed shells kept unpolarised. Lower electronic states were searched for at both minima's structures, and not at the other points. The points take a looser SCF tolerance than the default, which moved a test's energy by under 0.2 meV. Where the carrier leaves its orbital on the defect, the difference of the two curves is extended as a straight line. Levels have Kumagai and Oba's correction (Phys. Rev. B 89, 195205), and count from that method's own band edges. The ions beyond the cell are added, as a second vibration that a point charge displaces, to the relaxation energies, Huang–Rhys factors, light, barriers and cross-sections. Cross-sections follow Alkauskas, Yan and Van de Walle (Phys. Rev. B 90, 075202), on each method's anharmonic curves. All take HSE06's electron–phonon coupling with the bands within 26 meV of the edge, uncorrected for the cell's charge, and a point charge's Sommerfeld factor at HSE06's harmonic mean mass. That analysis is by our own code. There is no spin–orbit coupling, dispersion term, vibrational entropy or narrowing of the gap by vibrations.", "lab_check": {"result": "This kind missed most of the marks that were set before it was compared with measurements. Only its levels passed. The figures are HSE06's, mostly for Si, Ge and GaN, and no gate oxide or silicon nitride was checked.", "levels": "Passed in HSE06 and DD-r²SCAN, and missed in the other two. 55 of 57 were found, and missed by 0.13 eV on average (10% of the gap), and by up to 0.67. DD-r²SCAN's missed by 0.13, HISS's by 0.18 and r²SCAN's by 0.28. Differences within a host missed by 0.14 eV, which is 90% of their mean size, though those over 0.2 eV had the right sign in 93% of pairs. The only three in oxides (Ga₂O₃ and ZnO) were all about 0.4 eV too shallow (34 to 71% of their depth). HSE06's gaps of GaN and AlN are 8% too narrow, and the other hybrids' 5 to 16% too wide. Oxides' gaps may be further off.", "relaxation_energies": "Missed. 20 were too large by 0.17 eV on average (53% of the measured mean), as an offset and not a factor, and the other hybrids' were larger still. In GaN about 0.07 eV of that comes from how the measured ones are defined. Changes within a host were good to 28%, and those over 0.1 eV had the right sign in 96% of pairs. Ten phonon energies were 37% too low, largely as they leave out the ions beyond the cell.", "light": "Missed. All 16 energies were too low, by 0.45 eV on average (17%; DD-r²SCAN's missed by 12% and HISS's by 11%) and by up to 1.3 in ZnO, though changes over 0.2 eV within a host all had the right sign. Ten widths in GaN were within 11% on average, but their order was unreliable.", "cross_sections": "Missed badly. 30 of 44 got a value. The 16 that release under three times their relaxation energy were off by a median factor of 10, and by up to 10⁵. The other 14 were off by a median factor of about 6,000, and by up to 10¹⁰ or more, nearly all too low, as were all 7 at attractive centres.", "barriers": "Missed. The cross-sections' own had a value for only 11, which missed by 0.02 eV on average, or as much as their size. Of the 16 classical barriers on the curves, 8 were under 0.1 eV, and the rest were 0.12 to 2.3 eV. So a high barrier or a small cross-section here doesn't show that the real capture is slow."}, "known_error": "A random sample, of 69 levels of 25 defects, was repeated in HSE06 in a cell about twice as large, at one k-point. In gaps over 2 eV the levels moved by 0.3% of the gap on average, the relaxation energies by 1.5% of their mean and the barriers by 5% of theirs. In narrower gaps those were 1.3%, 7% and 27%, the last mostly in a few cases. Cross-sections typically moved under twofold, but at worst by over 10⁵ (in Ge). By the later, fuller set of those repeats, about one in nine distances between the minima, and one in seven Huang–Rhys factors, moved by 10% or more. Searching 26 crossings in all coordinates changed their barriers by about 20% of their mean, and lowered 5 by over 0.1 eV. In a small cell, VASP's HSE06 repeated 172 sums of the two relaxation energies to 0.3% of their mean in the wider gaps, and to 0.5% in the narrower. In one more it ended in another electronic state, and was 55% higher. A barrier that rests on an extended curve is rough. Searching 47 defects again, with three times the random moves, found a state that was over 0.1 eV lower at 5 of their 154 stable charges (3%), all in oxides.", "definitions": "Q is the mass-weighted distance along the straight line from the higher charge's minimum (x = 0) to the lower's (x = 1). A charge's relaxation energy is its energy at the other's structure above its own minimum. Its phonon energy is from the cell's curvature along Q about that minimum, and its Huang–Rhys factor counts the phonons in its relaxation. A barrier on the curves is the least classical energy at which the two states meet, with the carrier at its band's edge. Tunnelling or a crossing off the line can make a real activation energy far lower, and a repulsive centre's field adds to it. Marcus's is (released − λ)²/4λ, for the mean relaxation energy λ, where the two are within twofold. A capture is inverted if it releases more than the final charge's relaxation energy. Light's energies are vertical ones, between the level and that band's edge. They're given where they lie in the gap and both charges keep the carrier on the defect, and don't show that it glows. A width is at half height, for a Gaussian. It takes one vibration along the line for all those in the cell, and so is narrower than they would give wherever soft and stiff ones both take part. A cross-section is for direct capture by many phonons alone, into one final structure, and is the coefficient over √(3kT/m), with the density-of-states mass. It leaves out capture through excited or hydrogen-like states, other vibrations, Auger capture and light, so a real one can be far larger. The carrier is taken to be in its band, though many oxides trap holes by themselves. A host's atom between the sites, with an empty site beside it, has sometimes just swung aside by about 1 Å, with its bonds whole. A small v is a vacancy.", "notes_with_values_in_HSE06_unless_they_name_another_method": ["Some of these results are doubtful; see the notes after them."], "band_gap_eV": {"HSE06": 5.79, "DD-r²SCAN": 6.68, "HISS": 6.65, "r²SCAN": 5.0}, "level_above_valence_band_eV": {"HSE06": 1.76, "DD-r²SCAN": 2.3, "HISS": 2.19, "r²SCAN": 1.32}, "distance_between_the_minima_u½Å": {"HSE06": 0.66, "DD-r²SCAN": 0.67, "HISS": 0.67, "r²SCAN": 0.66}, "longest_move_of_an_atom_Å": {"HSE06": 0.07, "DD-r²SCAN": 0.07, "HISS": 0.07, "r²SCAN": 0.07}, "part_of_each_relaxation_energy_from_ions_beyond_the_cell_eV": 0.15, "states": [{"charge": 1, "net_spin_μB": 2, "structure_in_HSE06": "One N lies 0.62 Å from a 4-fold site of N, with 1 N at 1.23 Å and 2 B at 1.49 Å. Of the host's other atoms, these have drawn apart: B–N from 1.56 to 2.23 Å and B–N from 1.56 to 2.23 Å.", "relaxation_energy_eV": {"HSE06": 0.66, "DD-r²SCAN": 0.69, "HISS": 0.7, "r²SCAN": 0.64}, "phonon_energy_meV": {"HSE06": 98, "DD-r²SCAN": 100, "HISS": 101, "r²SCAN": 97}, "Huang_Rhys_factor": {"HSE06": 6.1, "DD-r²SCAN": 6.3, "HISS": 6.4, "r²SCAN": 5.9}}, {"charge": 0, "net_spin_μB": 1, "structure_in_HSE06": "One N lies 0.63 Å from a 4-fold site of N, with 1 N at 1.26 Å and 2 B at 1.44 Å. Of the host's other atoms, these have drawn apart: B–N from 1.56 to 2.22 Å and B–N from 1.56 to 2.22 Å.", "relaxation_energy_eV": {"HSE06": 0.7, "DD-r²SCAN": 0.64, "HISS": 0.68, "r²SCAN": 0.65}, "phonon_energy_meV": {"HSE06": 104, "DD-r²SCAN": 105, "HISS": 107, "r²SCAN": 103}, "Huang_Rhys_factor": {"HSE06": 6.3, "DD-r²SCAN": 5.6, "HISS": 5.9, "r²SCAN": 5.7}}], "electron_capture": {"reaction": "N_i(+1) + e⁻ → N_i(0)", "centre": "attractive", "energy_released_eV": {"HSE06": 4.03, "DD-r²SCAN": 4.38, "HISS": 4.46, "r²SCAN": 3.68}, "barrier_rests_on_an_extended_curve_in": "HSE06, DD-r²SCAN, HISS and r²SCAN", "barrier_on_the_curves_eV": {"HSE06": "over 2.5", "DD-r²SCAN": "over 2.5", "HISS": "over 2.5", "r²SCAN": "over 2.5"}, "Marcus's_barrier_eV": {"HSE06": "over 2.5", "DD-r²SCAN": "over 2.5", "HISS": "over 2.5", "r²SCAN": "over 2.5"}, "emitted_light_eV": {"HSE06": 3.32, "DD-r²SCAN": 3.74, "HISS": 3.78, "r²SCAN": 3.03}, "its_width_at_0_K_eV": {"HSE06": 0.68, "DD-r²SCAN": 0.56, "HISS": 0.57}, "absorbed_light_that_frees_the_carrier_eV": {"HSE06": 4.68, "DD-r²SCAN": 5.07, "HISS": 5.16, "r²SCAN": 4.31}, "doubts_on_the_cross_section": "In HSE06 the capture releases over three times its relaxation energy, where one vibration gives far too little, and other routes usually take over. The coupling along the line is very weak, as it is where symmetry forbids it, so other vibrations, or a band just past the edge, may carry the capture. An attractive centre often captures much faster through its hydrogen-like states.", "direct_multiphonon_cross_section_at_300_K_cm²": {"HSE06": "under 1e-24", "DD-r²SCAN": "under 1e-24", "HISS": "under 1e-24", "r²SCAN": "under 1e-24"}, "in_HSE06": {"coupling_eV_per_u½Å": 0.0005, "coupling_taken_at": "N_i(0)", "Sommerfeld_factor_at_300_K": 14.0}}, "hole_capture": {"reaction": "N_i(0) + h⁺ → N_i(+1)", "centre": "neutral", "energy_released_eV": {"HSE06": 1.76, "DD-r²SCAN": 2.3, "HISS": 2.19, "r²SCAN": 1.32}, "Marcus's_barrier_eV": {"HSE06": 0.43, "DD-r²SCAN": 1.0, "HISS": 0.81, "r²SCAN": 0.18}, "emitted_light_eV": {"HSE06": 1.11, "DD-r²SCAN": 1.61, "HISS": 1.49, "r²SCAN": 0.68}, "its_width_at_0_K_eV": {"HSE06": 0.63, "DD-r²SCAN": 0.65, "HISS": 0.66}, "absorbed_light_that_frees_the_carrier_eV": {"HSE06": 2.47, "DD-r²SCAN": 2.94, "HISS": 2.87, "r²SCAN": 1.97}, "doubts_on_the_cross_section": "The coupling is that of one of several orbitals of nearly the same energy, so the carrier's own may differ.", "direct_multiphonon_cross_section_at_300_K_cm²": {"HSE06": 1.9e-17, "DD-r²SCAN": 2.3e-19, "HISS": 9.3e-19, "r²SCAN": 3.6e-16}, "its_range_among_the_hybrids_in_decades": 1.9, "in_HSE06": {"coupling_eV_per_u½Å": 0.07, "coupling_taken_at": "N_i(+1)", "Sommerfeld_factor_at_300_K": 1.0, "coefficient_at_300_K_cm³_per_s": 2.2e-10, "cross_section_cm²": {"150 K": 2.5e-17, "450 K": 1.9e-17}, "its_activation_energy_near_300_K_eV": 0.0}}, "agreement_between_methods": {"the_level_lies": {"in the gap's lower half": "HSE06, DD-r²SCAN, HISS and r²SCAN"}, "the_lower_barrier_on_the_curves_is": {"the hole's": "HSE06, DD-r²SCAN, HISS and r²SCAN"}, "the_electron's_capture_is": {"inverted": "HSE06, DD-r²SCAN, HISS and r²SCAN"}, "the_hole's_capture_is": {"inverted": "HSE06, DD-r²SCAN, HISS and r²SCAN"}, "range_of_λ_among_the_hybrids_as_percent_of_its_mean": 4}, "atoms_in_HSE06": {"orbital_that_takes_the_carrier": "By Löwdin's projections at x = 0.5 and one k-point, which can make like atoms differ, it has 36% on N1 (mostly p) and 36% on N2 (mostly p), and 2% on the half of the atoms that is furthest from the defect.", "bonds_and_near_distances_that_change_most_Å_from_+1_to_0": ["B3–N2 1.490 → 1.440", "B2–N1 1.489 → 1.439", "B1–N1 1.489 → 1.439", "B4–N2 1.489 → 1.439", "B1–N3 1.521 → 1.554", "B3–N4 1.522 → 1.554"], "columns": "atom | place at x = 0, in Å from the defect's middle | move to x = 1, in Å | moments at x = 0 and 1, in μB | Bader charges likewise", "nearest_atoms": ["N1 | 0.00 0.00 0.00 | 0.00 0.00 0.01 | 0.66 0.33 | -0.91 -1.24", "N2 | 0.00 0.00 -1.24 | 0.00 0.00 -0.01 | 0.66 0.33 | -0.91 -1.24", "B1 | 0.99 -0.99 0.51 | -0.07 0.00 0.00 | 0.06 0.03 | 2.25 2.25", "B2 | -0.99 0.99 0.51 | 0.07 0.00 0.00 | 0.06 0.03 | 2.25 2.25", "B3 | 0.99 0.99 -1.74 | -0.07 0.00 0.00 | 0.06 0.03 | 2.25 2.25", "B4 | -0.99 -0.99 -1.74 | 0.07 0.00 0.00 | 0.06 0.03 | 2.25 2.25", "N3 | 1.86 -0.01 1.27 | -0.01 -0.01 0.00 | 0.04 0.04 | -2.21 -2.21", "N4 | 1.86 0.00 -2.51 | -0.01 0.01 0.00 | 0.04 0.04 | -2.21 -2.21"]}, "curves_in_HSE06": {"columns": "x | Q in u½Å | the cell's energy in eV above its own minimum, of N_i(+1) | of N_i(0). Brackets mark a point that the curve leaves out, as one charge's electrons are changing their state there or before it, and a dash one that wasn't obtained.", "points": ["-2.29 | -1.52 | 2.594 | –", "-1.67 | -1.11 | 1.396 | –", "-1.09 | -0.72 | 0.598 | –", "-0.52 | -0.35 | 0.139 | (0.947)", "0.00 | 0.00 | 0.000 | 0.555", "0.25 | 0.17 | 0.032 | 0.314", "0.50 | 0.33 | 0.127 | 0.140", "0.75 | 0.50 | 0.286 | 0.035", "1.00 | 0.66 | 0.508 | 0.000", "1.50 | 1.00 | 1.135 | 0.142", "2.02 | 1.34 | 2.047 | 0.603", "2.55 | 1.70 | (3.198) | 1.402", "3.11 | 2.07 | (4.581) | 2.602"]}, "host_crystal": {"primitive_cell_Å": ["1.8049 -1.8049 0.0000", "-1.8049 0.0000 -1.8049", "1.8049 1.8049 0.0000"], "supercell_matrix": [[-3, 0, 3], [-3, 0, -3], [-3, -6, -3]], "nearest_image_Å": 10.8, "means_over_directions_in_r²SCAN": {"optical_permittivity": 4.46, "static_permittivity": 6.93, "mean_longitudinal_optical_phonon_meV": 161}, "masses_of_one_band_and_valley_in_HSE06": {"electron": {"density_of_states": 0.41, "harmonic_mean": 0.37}, "hole": {"density_of_states": 1.0, "harmonic_mean": 0.49}}}, "notes_on_the_results": {"notes_with_values_in_HSE06_unless_they_name_another_method": ["In r²SCAN the carrier changes its orbital on the defect between the minima. The curves keep to one orbital, so barriers beyond that change are less sure."]}, "run_times": ["HSE06 relaxation and search for lower electronic states in our DFT code, 3 runs (217 atoms): 21 to 34 s each on one H100.", "HSE06 in our DFT code: both charges' relaxations, the points of both curves, and the searches for lower electronic states (217 atoms): 218 s on one H100.", "HSE06 relaxation of the perfect supercell, and band edges in the primitive cell, in our DFT code (216 atoms): 10 s on one H100.", "HSE06 electron–phonon couplings with the band edges in our DFT code (217 atoms): 107 s on one H100.", "DD-r²SCAN in our DFT code: both charges' relaxations, the points of both curves, and the searches for lower electronic states (217 atoms): 208 s on one H100.", "DD-r²SCAN relaxation of the perfect supercell, and band edges in the primitive cell, in our DFT code (216 atoms): 12 s on one H100.", "HISS in our DFT code: both charges' relaxations, the points of both curves, and the searches for lower electronic states (217 atoms): 203 s on one H100.", "HISS relaxation of the perfect supercell, and band edges in the primitive cell, in our DFT code (216 atoms): 22 s on one H100.", "r²SCAN in our DFT code: both charges' relaxations, the points of both curves, and the searches for lower electronic states (217 atoms): 497 s on 32 vCPUs (Intel Xeon 6975P-C).", "r²SCAN relaxation of the perfect supercell, and band edges in the primitive cell, in our DFT code (216 atoms): 12 s on 32 vCPUs (AMD EPYC 9755)."]}